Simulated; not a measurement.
{"formula": "Zr6Pd7Ga16", "space_group": "Fm-3m", "property": "relaxed structure and formation energy", "method": {"name": "r²SCAN", "program": "dft", "known_error": "On alloys and other crystals with few anions or none in our tests, it missed measured formation enthalpies by 0.05 eV per atom and volumes by 1.5% on average. Its competing phases and elements may have used one too. Put on one zero, their energies agreed within 0.13 meV per atom in nine of ten, but about one magnetic run in fifty ended in another state."}, "notes": ["DFT took every step of the relaxation. No distortion of lower symmetry was looked for, except any that an order of spins or orbitals brings, so the crystal may be unstable against one.", "The hull is built from a list of measured and predicted phases of these elements, in the same method. Most of those were relaxed by a learned potential and then loosely by DFT, which in a few left the potential's cell as it was.", "In our tests the cohesive energies of 22 transition metals missed by 0.4 eV per atom on average, and a compound carries its elements' errors in proportion.", "The states at the Fermi level are averaged over about 0.1 eV.", "A label such as Pd1 counts that element's sites, in the structure's order.", "Our list of phases has no other structure of this formula, so none was compared."], "caution": "Some of these results are doubtful; see the notes after them.", "values": {"formation_energy_eV_per_atom": -0.628, "energy_above_hull_meV_per_atom": 50, "cohesive_energy_eV_per_atom": 4.36, "band_gap_eV": 0.0, "states_at_fermi_level_per_eV_per_atom": 0.34, "unenhanced_sommerfeld_coefficient_mJ_per_K2_per_mol_of_atoms": 0.8, "density_g_per_cm3": 8.37, "volume_Å3_per_atom": 16.47, "magnetic_order": "none", "dimensions_of_bonding": 3, "is_polar": false, "nearest_neighbours_Å": {"Pd–Ga": 2.54, "Zr–Ga": 2.82}, "neighbours": {"Zr": "8 Ga (4 at 2.82 and 4 at 3.12 Å), 4 Pd at 3.18 Å and 4 Zr at 3.42 Å", "Pd1": "8 Ga at 2.64 Å [cube]", "Pd2": "8 Ga (4 at 2.54 and 4 at 2.70 Å) and 4 Zr at 3.18 Å [icosahedron]", "Ga1": "4 Pd (1 at 2.64 and 3 at 2.70 Å), 6 Ga (3 at 2.79 and 3 at 3.04 Å) and 3 Zr at 3.12 Å", "Ga2": "3 Pd at 2.54 Å, 6 Ga (3 at 2.79 and 3 at 3.20 Å) and 3 Zr at 2.82 Å [icosahedron]"}, "lowest_mixture_of_other_formulas": [{"formula": "ZrPdGa2", "space_group": "Cmcm", "share_of_atoms": 0.414, "formation_energy_eV_per_atom": -0.718, "structure_is_from": "OQMD"}, {"formula": "ZrGa2", "space_group": "Imma", "share_of_atoms": 0.31, "formation_energy_eV_per_atom": -0.642, "structure_is_from": "our own calculations"}, {"formula": "PdGa", "space_group": "P2_13", "share_of_atoms": 0.276, "formation_energy_eV_per_atom": -0.656, "structure_is_from": "the Materials Project"}], "energy_above_that_mixture_meV_per_atom": 50}, "structure": {"cell": {"a": 12.408}, "sites": [["Zr", "24e", 0.305, 0, 0], ["Pd", "4a", 0, 0, 0], ["Pd", "24d", 0, 0.25, 0.25], ["Ga", "32f", 0.1227, 0.1227, 0.1227], ["Ga", "32f", 0.3413, 0.3413, 0.3413]], "relaxed_in": "r²SCAN", "before_relaxation": {"source": "a calculated one from the Materials Project", "space_group": "Fm-3m", "cell": {"a": 12.536}, "sites": [["Zr", "24e", 0.3083, 0, 0], ["Pd", "4a", 0, 0, 0], ["Pd", "24d", 0, 0.25, 0.25], ["Ga", "32f", 0.1215, 0.1215, 0.1215], ["Ga", "32f", 0.3398, 0.3398, 0.3398]]}}, "notes_on_the_results": {"notes": ["Started from a learned potential's guess instead, DFT ends with 6 of the 29 atoms over 0.15 Å from the places that are given, by up to 0.15 Å for Zr. That is 86 meV lower for all 29 atoms together.", "The formation energy is relative to ω-Zr (lower in r²SCAN than its usual form), fcc Pd (ferromagnetic in r²SCAN, unlike the real metal; the moments lower it by about 10 meV per atom) and α-Ga.", "The ZrGa₂ in the mixture lies 26 meV per atom below a measured form, which is in space group Cmmm (COD 1522709).", "No lower state came from starting with parallel or opposed spins."]}, "run_times": {"relaxation_and_ground_state": ["The learned potential PET-MAD, first guess at the structure, which DFT may not use (29 atoms): 13 s on 4 vCPUs (Intel Xeon).", "r²SCAN single point, 9 runs (29 atoms): from 19 s (4×4×4 k-mesh, light settings) to 39 s (4×4×4 k-mesh, spin-polarised, light settings) on 4 vCPUs (AMD EPYC), summing to 4.6 min.", "r²SCAN single point, 7 runs: from 13 s (29 atoms, 6×6×6 k-mesh) to 71 s (58 atoms, 32 k-points, spin-polarised, light settings) on 16 vCPUs (AMD EPYC), summing to 4.2 min.", "r²SCAN relaxation, 3 runs (29 atoms): from 11 s (3×3×3 k-mesh, 4 steps) to 23 s (5×5×5 k-mesh, 5 steps) on 16 vCPUs (AMD EPYC), summing to 54 s.", "r²SCAN single point with band energies (29 atoms, 5×5×5 k-mesh, bands at 32 k-points): 24 s on 16 vCPUs (AMD EPYC).", "Together these used 1.8 vCPU-hours."]}}